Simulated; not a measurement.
{"formula": "Eu3Al2Ge4", "space_group": "C2/m", "property": "relaxed structure and formation energy", "method": {"name": "r²SCAN", "program": "dft", "known_error": "On alloys and other crystals with few anions or none in our tests, it missed measured formation enthalpies by 0.05 eV per atom and volumes by 1.5% on average. Its competing phases and elements may have used one too. Put on one zero, their energies agreed within 0.13 meV per atom in nine of ten, but about one magnetic run in fifty ended in another state."}, "notes": ["A learned potential took the relaxation's first steps, and DFT finished it. No distortion of lower symmetry was looked for, except any that an order of spins or orbitals brings, so the crystal may be unstable against one.", "The hull is built from a list of measured and predicted phases of these elements, in the same method. Most of those were relaxed by a learned potential and then loosely by DFT, which in a few left the potential's cell as it was.", "The states at the Fermi level are averaged over about 0.1 eV.", "A label such as Eu1 counts that element's sites, in the structure's order.", "The formation energy is relative to distorted bcc Eu (antiferromagnetic in r²SCAN), fcc Al and diamond Ge.", "Our list of phases has no other structure of this formula, so none was compared.", "r²SCAN puts Eu's filled 4f levels too high, which narrows the gap of a compound of divalent Eu or closes it, and its volume can be 5% too small.", "r²SCAN can choose the wrong magnetic order in a metal."], "structure": {"cell": {"a": 12.123, "b": 4.167, "c": 8.741, "beta": 110.97}, "sites": [["Eu", "2a", 0, 0, 0], ["Eu", "4i", 0.3921, 0, 0.3142], ["Al", "4i", 0.2984, 0, 0.6508], ["Ge", "4i", 0.1008, 0, 0.3905], ["Ge", "4i", 0.2881, 0, 0.9447]], "relaxed_in": "r²SCAN", "before_relaxation": {"source": "a calculated one from the Open Quantum Materials Database", "space_group": "C2/m", "cell": {"a": 12.197, "b": 4.161, "c": 8.699, "beta": 111.04}, "sites": [["Eu", "2a", 0, 0, 0], ["Eu", "4i", 0.3941, 0, 0.3153], ["Al", "4i", 0.2964, 0, 0.65], ["Ge", "4i", 0.0992, 0, 0.3905], ["Ge", "4i", 0.2903, 0, 0.947]]}}, "values": {"formation_energy_eV_per_atom": -0.645, "energy_above_hull_meV_per_atom": 5, "cohesive_energy_eV_per_atom": 3.89, "band_gap_eV": 0.0, "states_at_fermi_level_per_eV_per_atom": 0.27, "unenhanced_sommerfeld_coefficient_mJ_per_K2_per_mol_of_atoms": 0.63, "density_g_per_cm3": 6.45, "volume_Å3_per_atom": 22.91, "magnetic_order": "ferromagnetic", "kind_of_order_is_decided_in_this_method": true, "net_moment_μB_per_formula_unit": 21.01, "dimensions_of_bonding": 3, "is_polar": false, "nearest_neighbours_Å": {"Al–Ge": 2.51, "Ge–Ge": 2.6, "Eu–Ge": 3.02}, "neighbours": {"Eu1": "8 Ge (2 at 3.19, 4 at 3.21 and 2 at 3.69 Å)", "Eu2": "7 Ge at 3.02 to 3.29 Å, 4 Al (2 at 3.21, 1 at 3.51 and 1 at 3.65 Å) and 1 Eu at 3.36 Å [1 more Ge at 3.82 Å]", "Al": "4 Ge (2 at 2.51, 1 at 2.62 and 1 at 2.65 Å), 4 Eu (2 at 3.21, 1 at 3.51 and 1 at 3.65 Å) and 2 Al at 3.23 Å", "Ge1": "3 Al (2 at 2.51 and 1 at 2.65 Å) and 5 Eu (2 at 3.16, 1 at 3.19 and 2 at 3.29 Å) [1 more Eu at 3.82 Å]", "Ge2": "2 Ge at 2.60 Å, 1 Al at 2.62 Å and 6 Eu (5 at 3.02 to 3.27 and 1 at 3.69 Å)"}, "lowest_mixture_of_other_formulas": [{"formula": "Eu2AlGe3", "space_group": "Pnma", "share_of_atoms": 0.667, "formation_energy_eV_per_atom": -0.654, "structure_is_by_analogy": true}, {"formula": "EuAlGe", "space_group": "P6_3/mmc", "share_of_atoms": 0.333, "formation_energy_eV_per_atom": -0.64, "structure_is_by_analogy": true}], "energy_above_that_mixture_meV_per_atom": 5}, "notes_on_the_results": {"notes": ["The relaxed crystal is itself among the listed phases, one built by analogy with a form of Sr₃Al₂Ge₄.", "It has no gap, as the valence and conduction bands overlap, by at least 0.27 eV."]}, "run_times": {"relaxation_and_ground_state": ["r²SCAN single point (9 atoms, 60 k-points, spin-polarised): 15 s on 4 vCPUs (AMD EPYC).", "r²SCAN single point, 17 runs (spin-polarised): from 10 s (9 atoms, 240 k-points, light settings) to 34 s (18 atoms, 240 k-points) on 16 vCPUs (AMD EPYC), summing to 5.3 min.", "r²SCAN relaxation (9 atoms, 240 k-points, spin-polarised, 6 steps): 21 s on 16 vCPUs (AMD EPYC).", "r²SCAN single point with band energies, 3 runs (9 atoms, 480 k-points, spin-polarised): from 30 s (bands at 42 k-points) to 45 s (bands at 282 k-points) on 16 vCPUs (AMD EPYC), summing to 1.8 min.", "Together these used 2.0 vCPU-hours."]}}